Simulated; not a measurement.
{"formula": "NaMnGe2O6", "space_group": "C2/c", "property": "band gap", "method": {"name": "HSE06, without phonons or spin–orbit coupling", "program": "dft", "known_error": "In our tests on 44 magnetic insulators of 3d metals, HSE06 missed the measured gap, mostly an edge of absorption, by 0.7 eV on average, and was usually too wide."}, "notes": ["Excitations within a partly filled d shell can absorb light far below this gap.", "The remaining notes are on the crystal's structure and ground state.", "r²SCAN+U can choose the wrong magnetic order, or give one to a crystal that really has none."], "structure": {"cell": {"a": 9.854, "b": 8.716, "c": 5.597, "beta": 104.77}, "sites": [["Na", "4e", 0, 0.1967, 0.25], ["Mn", "4e", 0, 0.588, 0.25], ["Ge", "8f", 0.2083, 0.0932, 0.7564], ["O", "8f", 0.1092, 0.419, 0.1535], ["O", "8f", 0.1353, 0.0148, 0.9856], ["O", "8f", 0.1379, 0.2743, 0.6847]], "relaxed_in": "r²SCAN+U (U = 1.7 eV on Mn)", "starting_structure": "a calculated one from the Materials Project"}, "values": {"band_gap_eV": 2.74, "gap_type": "direct", "valence_top_at": "Γ", "conduction_bottom_at": "Γ", "least_direct_gap_eV": 2.74, "sizes_of_the_largest_moments_within_atomic_spheres_μB": {"Mn": 3.35}}, "measured": ["Measured: ordered moment 1.92 μB (for Mn, 3 K, neutron powder diffraction)."], "ground_state": {"method": "r²SCAN+U", "program": "dft", "energy_above_hull_meV_per_atom": 3, "band_gap_eV": 1.18, "magnetic_order": "ferromagnetic"}, "notes_on_the_results": {"notes": ["Both edges belong to the majority spin."]}, "run_times": {"this_property": ["HSE06 single point (20 atoms, 32 k-points, spin-polarised): 24 s on 16 vCPUs (AMD EPYC)."]}}